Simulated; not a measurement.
{"formula": "Ba2NH", "space_group": "R-3m", "property": "point defect", "of": {"defect": "O on N's site"}, "method": {"name": "r²SCAN supercell at one k-point, searched from several starting structures in PBEsol, relaxed in VASP, given its energies by single points in our DFT code, corrected for its size, and set against HSE06's band edges", "program": "VASP 6.6.1 for the supercells' structures, with our DFT code for their energies, our DFT code for the band edges and the permittivity, and pydefect 0.10.1 for the correction", "known_error": "Twenty donors' levels were 0.15 eV from measured ones on average, but the seven deeper than 0.1 eV were 0.4 off and the worst 1.4; formation energies were 0.5 eV off for Schottky and Frenkel pairs, nearly all in halides, and a like calculation of neutral oxygen vacancies was 0.8 eV off. All those tests but the oxygen vacancies' had VASP's energies for the supercells, and not our DFT code's. The cells weren't relaxed again in our DFT code, which would usually change the energies only slightly."}, "notes": ["Charges from +1 to −1 were calculated, in a supercell of 48 atoms whose images lie 10.8 Å apart. There, at one mean-value k-point, away from Γ, VASP relaxed ten defect structures with PBEsol, and then, with r²SCAN, the best at each charge that the defect held. A relaxation stops, often at its first step in the second functional, once it is predicted to gain under 4 meV more in the first or 8 meV in the second, and that gain is counted. One that runs out of steps may have up to 50 meV left. The size correction (after Kumagai and Oba) uses a static permittivity of 15 to 105 by axis.", "Only the nearest neighbours are listed, so longer bonds may be left out.", "The remaining notes are on the crystal's structure and ground state.", "A real form can lie above another if it is made at high pressure or temperature. DFT can also misrank two forms, as r²SCAN puts rutile above anatase, and hcp Co above bcc.", "The gap in r²SCAN is typically 20 to 30% too narrow, by our tests."], "caution": "Some of these results are doubtful; see the notes after them.", "values": {"host_band_gap_eV": 1.98, "stable_charges": [1, 0], "further_charges_may_be_stable": true, "transition_levels": [{"charges": "+1/0", "above_valence_band_eV": 1.98, "below_conduction_band_eV": 0.0, "kind": "shallow donor"}], "formation_energy_with_fermi_level_at_valence_band_top_eV": {"+1": -1.62, "0": 0.35}, "formation_energy_with_fermi_level_in_mid_gap_eV": -0.63, "growth_for_these_energies": {"favours_the_defect": "most", "chemical_potentials_from_elements_at_0_K_eV": {"O": -5.41, "N": -1.55}, "in_equilibrium_with": ["solid BaH₂ from the Materials Project", "solid Ba₂N from the Materials Project", "solid BaO from the Materials Project"]}}, "structure": {"cell": {"a": 4.008, "c": 20.714}, "sites": [["Ba", "6c", 0, 0, 0.2609], ["N", "3a", 0, 0, 0], ["H", "3b", 0, 0, 0.5]], "relaxed_in": "r²SCAN", "starting_structure": "a measured one from the Crystallography Open Database"}, "ground_state": {"method": "r²SCAN", "program": "our DFT code", "energy_above_hull_meV_per_atom": 13, "magnetic_order": "none"}, "notes_on_the_results": {"notes": ["Aligned by the mean electrostatic potential, HSE06's valence-band top lies 0.47 eV below r²SCAN's, and its conduction-band bottom 0.20 eV above r²SCAN's, whose gap is 1.31 eV with the supercell's settings. Unless it is said below, a deep level stays put while those edges move, so its depth changes by that edge's shift.", "The formation energies and levels are from single points in our DFT code with r²SCAN, at the same k-point, on the structures that VASP relaxed: the perfect cell's and the defect's at a charge of +1. The elements' energies are our DFT code's too, as the chemical potentials are. The structures, the spins, the orbitals that decide which states count and the band masses are VASP's. So are r²SCAN's own gap and band edges above.", "The level (+1/0) is shallow: no deeper state of its electron was found by a search that began in PBEsol, and a hydrogen-like model with a calculated band mass of 0.86 free-electron masses binds it by under 0.01 eV.", "At a charge of +1, it has 6 Ba at 2.77 to 2.80 Å, where N had 6 Ba at 2.76 Å.", "At a charge of −1 the extra electrons spread widely from each of the search's usual starting structures that settled in PBEsol, whose conduction band lies too low. So four distorted starting structures were relaxed again at a k-point where that band lies 0.23 eV higher. None gave a settled structure with those electrons localised in the gap. A DX centre isn't ruled out.", "H₂, N₂ and O₂ are taken as no richer than at 1000 K and 1 bar, and all else is at 0 K. With the Fermi level less than 1.62 eV above the valence-band top its energy is below zero, so it would form until it had pushed the Fermi level back.", "The remaining notes are on the crystal's structure and ground state.", "The crystal lies 13 meV per atom above another structure of this formula, one from OQMD in space group P-3m1."]}, "run_times": {"this_property": ["Our DFT code, r²SCAN single point, 2 runs (4 atoms): 6 s (108 k-points) and 7 s (400 k-points) on 4 vCPUs (AMD EPYC).", "Our DFT code, HSE06 single point with band energies (4 atoms, 196 k-points, bands at 5 k-points): 43 s on 16 vCPUs (AMD EPYC).", "Our DFT code, r²SCAN single point with band energies (4 atoms, 196 k-points, bands at 4 k-points): 6 s on 4 vCPUs (AMD EPYC).", "Our DFT code, r²SCAN DFPT Γ-point phonons, permittivity and Born charges with their ground state (4 atoms, 196 k-points, further k-points of its own for the field's response): 27 s on 4 vCPUs (AMD EPYC).", "Our DFT code, r²SCAN DFPT Γ-point phonons with their ground state (4 atoms, 784 k-points): 12 s on 16 vCPUs (AMD EPYC).", "pydefect, finite-size charge corrections, 9 runs: 2 to 3 s each on 4 vCPUs (AMD EPYC), summing to 21 s.", "Our DFT code, r²SCAN single point, 2 runs (48 atoms, 1 k-point): 18 s and 54 s (charged cell) on 4 vCPUs (Intel Xeon).", "Its runs, timed or not, include those on the perfect crystal, and any on an element, but not those behind its hull of competing phases."]}}